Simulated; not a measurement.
{"material": "amorphous Hf₀.₈Al₀.₂O₁.₉ on InP", "family": "amorphous insulators on silicon, germanium and other cubic channels", "design": {"channel": "InP", "host": "Hf", "guest": "Al", "share": 0.2, "nitrogen": 0}, "what": "one periodic stack of amorphous Hf₀.₈Al₀.₂O₁.₉ and InP(001), with two interfaces", "formula": "Al10Hf40In48O107P40", "method": "A stack is periodic, with two abrupt interfaces on InP(001), and has no native oxide, interlayer, hydrogen or fixed charge. Both of the channel's faces end in In. The insulator has just enough extra anions to take the electrons of the faces' cut bonds. The insulator was melted and quenched between the faces by the learned potential PET-MAD, with every mass set to 25 u, under restraints that keep the channel whole, its back bonds free of anions, the anions apart and the film unpolarised. Then r²SCAN relaxed it for up to about eight steps at one k-point, with the channel's inner planes held, and lined up the two sides by the potentials at their atoms. The insulator's edges are medians over 6 cells of the glass alone, which PET-MAD quenched and r²SCAN relaxed. They are from PBE0 with 1/ε∞ of exact exchange, in one snapshot of PET-MAD's zero-point and 300 K vibrations. The channel's edges are HSE06's at r²SCAN's lattice, with the valence edge raised as spin–orbit coupling raises r²SCAN's. The code is our DFT code, but for the channel's lattice and spin–orbit shift and the glass's ε∞, which are VASP's.", "check_against_measurements": {"summary": "This method failed its check, against internal photoemission from one group on 12 channels and photoemission from seven groups on silicon. Between channels, a change in the insulator's conduction edge over the channel's valence edge was 0.68 eV off (root mean square), where 0.5 was allowed and predicting no change gives 0.70. A change of insulator was 0.69 eV off for electrons, against 0.64, and 0.87 for holes, against 0.92. Without silica, both were about twice as far off as predicting no change. Against internal photoemission, the conduction edges of insulators other than silica lay 0.5 eV too low on silicon, on average, and 0.5 eV too high on germanium. Barriers for holes were 0.7 eV too high on average, and Al₂O₃'s and HfO₂'s on silicon 0.9 to 2.3 eV too high. Nine of the alloy channels weren't compared, SiGe among them. The channel's gap, which the barrier for electrons subtracts, is unchecked, as are the density, the permittivity and the bonds.", "properties": {}}, "caveats": ["The potential feels no long-range field, and it sets where the ions near the interface end up, and so the interface's dipole. Melting eight pairs again in r²SCAN moved their mean barriers by up to 0.7 eV, and the standard errors leave that out.", "A stack has a gap if r²SCAN gives it over 0.3 eV at its one k-point. The others are averaged in, and the mean is unsound if they are the majority.", "By our own rule, a cell is partly crystallised if its cations' strongest Bragg peak is over half a perfect crystal's. Glassy ones have 0.15 to 0.4 of it, and some lie between.", "The hybrid's gaps of these glasses can miss those of real films by about 2 eV either way. Silica's is 9.9 eV against a measured 8.9 (Afanas'ev and Stesmans, 2000)."], "this_stack": {"electron_barrier_ev": 2.818, "hole_barrier_ev": 2.243, "r2scan_gap_at_one_k_point_ev": 1.757}, "mean_of_all_stacks": {"electron_barrier_ev": 2.784, "hole_barrier_ev": 2.277, "percent_with_a_gap": 100.0}, "partly_crystallised": false, "strongest_bragg_peak_of_the_cations": 0.228, "mean_atom_of_the_channel_faces": {"bonds_to_insulator_anions": 2.312, "bonds_to_insulator_cations": 0.188, "bonds_along_the_face": 0.0, "share_with_under_four_bonds": 0.0}, "largest_force_left_ev_angstrom": 0.088, "quench_ps": 13.8, "structure_from_learned_potential": {"lattice_angstrom": [[11.81, 0.0, 0.0], [0.0, 11.81, 0.0], [0.0, 0.0, 31.592]], "sites_fractional": [["In", 0.9795, 0.9629, 0.4608], ["In", 0.2654, 0.2635, 0.4669], ["In", 0.9841, 0.4872, 0.4708], ["In", 0.2936, 0.791, 0.4738], ["In", 0.5201, 0.0235, 0.4593], ["In", 0.7703, 0.2326, 0.4799], ["In", 0.5054, 0.4988, 0.4725], ["In", 0.7564, 0.7354, 0.4639], ["P", 0.125, 0.378, 0.4223], ["P", 0.3752, 0.1338, 0.4178], ["P", 0.1381, 0.8664, 0.4219], ["P", 0.3795, 0.6313, 0.4275], ["P", 0.6335, 0.3687, 0.4265], ["P", 0.8792, 0.1221, 0.4232], ["P", 0.6339, 0.8744, 0.4204], ["P", 0.8821, 0.6166, 0.4178], ["In", 0.0031, 0.2516, 0.3748], ["In", 0.251, 0.002, 0.3739], ["In", 0.004, 0.7483, 0.3737], ["In", 0.2517, 0.5057, 0.3764], ["In", 0.5073, 0.2603, 0.3749], ["In", 0.7519, 0.0027, 0.3735], ["In", 0.5017, 0.7507, 0.3752], ["In", 0.7453, 0.4937, 0.3753], ["P", 0.125, 0.125, 0.3271], ["P", 0.375, 0.375, 0.3271], ["P", 0.125, 0.625, 0.3271], ["P", 0.375, 0.875, 0.3271], ["P", 0.625, 0.125, 0.3271], ["P", 0.875, 0.375, 0.3271], ["P", 0.625, 0.625, 0.3271], ["P", 0.875, 0.875, 0.3271], ["In", 0.0, 0.0, 0.2804], ["In", 0.25, 0.25, 0.2804], ["In", 0.0, 0.5, 0.2804], ["In", 0.25, 0.75, 0.2804], ["In", 0.5, 0.0, 0.2804], ["In", 0.75, 0.25, 0.2804], ["In", 0.5, 0.5, 0.2804], ["In", 0.75, 0.75, 0.2804], ["P", 0.125, 0.375, 0.2336], ["P", 0.375, 0.125, 0.2336], ["P", 0.125, 0.875, 0.2336], ["P", 0.375, 0.625, 0.2336], ["P", 0.625, 0.375, 0.2336], ["P", 0.875, 0.125, 0.2336], ["P", 0.625, 0.875, 0.2336], ["P", 0.875, 0.625, 0.2336], ["In", 0.0, 0.25, 0.1869], ["In", 0.25, 0.0, 0.1869], ["In", 0.0, 0.75, 0.1869], ["In", 0.25, 0.5, 0.1869], ["In", 0.5, 0.25, 0.1869], ["In", 0.75, 0.0, 0.1869], ["In", 0.5, 0.75, 0.1869], ["In", 0.75, 0.5, 0.1869], ["P", 0.125, 0.125, 0.1402], ["P", 0.375, 0.375, 0.1402], ["P", 0.125, 0.625, 0.1402], ["P", 0.375, 0.875, 0.1402], ["P", 0.625, 0.125, 0.1402], ["P", 0.875, 0.375, 0.1402], ["P", 0.625, 0.625, 0.1402], ["P", 0.875, 0.875, 0.1402], ["In", 0.0083, 0.987, 0.0926], ["In", 0.2546, 0.2463, 0.0934], ["In", 0.0036, 0.4957, 0.0912], ["In", 0.2638, 0.736, 0.0947], ["In", 0.5064, 0.9941, 0.0938], ["In", 0.7524, 0.2528, 0.0927], ["In", 0.5075, 0.4956, 0.0933], ["In", 0.76, 0.7447, 0.0913], ["P", 0.1329, 0.3689, 0.0446], ["P", 0.3921, 0.1313, 0.0478], ["P", 0.1383, 0.8538, 0.0492], ["P", 0.3914, 0.6218, 0.044], ["P", 0.642, 0.3899, 0.0448], ["P", 0.8798, 0.1168, 0.0485], ["P", 0.6264, 0.8633, 0.0445], ["P", 0.8959, 0.6286, 0.0401], ["In", 0.0086, 0.2349, 0.0012], ["In", 0.2736, 0.984, 0.0117], ["In", 0.0588, 0.7172, 0.9937], ["In", 0.2734, 0.485, 0.0009], ["In", 0.5156, 0.2605, 0.0009], ["In", 0.7201, 0.029, 0.0091], ["In", 0.5095, 0.7425, 0.9905], ["In", 0.7554, 0.5317, 0.9916], ["O", 0.5231, 0.8022, 0.7869], ["O", 0.6425, 0.4637, 0.7639], ["O", 0.6183, 0.607, 0.6424], ["O", 0.2824, 0.9905, 0.7604], ["O", 0.8591, 0.5805, 0.7198], ["Al", 0.829, 0.4666, 0.5419], ["O", 0.6908, 0.0737, 0.6142], ["O", 0.128, 0.0709, 0.9922], ["O", 0.3901, 0.8415, 0.6103], ["O", 0.6942, 0.1572, 0.7062], ["O", 0.0323, 0.1716, 0.5795], ["O", 0.8526, 0.252, 0.6344], ["O", 0.793, 0.3432, 0.7217], ["Hf", 0.0188, 0.9077, 0.6627], ["O", 0.6742, 0.2622, 0.7873], ["O", 0.9336, 0.4025, 0.5754], ["Hf", 0.4267, 0.1035, 0.7574], ["O", 0.2275, 0.7816, 0.8995], ["O", 0.1533, 0.8228, 0.6433], ["O", 0.0345, 0.6756, 0.8658], ["O", 0.6371, 0.6377, 0.4951], ["O", 0.4956, 0.5102, 0.5423], ["Hf", 0.6294, 0.3928, 0.8302], ["O", 0.7916, 0.1368, 0.9276], ["Hf", 0.2743, 0.4748, 0.6285], ["O", 0.4054, 0.5428, 0.7724], ["O", 0.7425, 0.7715, 0.6975], ["O", 0.3539, 0.1706, 0.8085], ["O", 0.011, 0.3182, 0.6907], ["Hf", 0.8699, 0.0505, 0.8817], ["O", 0.4582, 0.3761, 0.8408], ["O", 0.2177, 0.5974, 0.8305], ["O", 0.5559, 0.9748, 0.5605], ["O", 0.5834, 0.7379, 0.5786], ["O", 0.9573, 0.5838, 0.6292], ["Hf", 0.9386, 0.8516, 0.5548], ["Al", 0.2391, 0.9364, 0.8104], ["O", 0.4344, 0.4074, 0.626], ["O", 0.8867, 0.0485, 0.6624], ["O", 0.3252, 0.4963, 0.891], ["O", 0.5846, 0.4814, 0.899], ["O", 0.0762, 0.4834, 0.8946], ["Hf", 0.1247, 0.3868, 0.7365], ["Hf", 0.8674, 0.1925, 0.6968], ["Hf", 0.6269, 0.438, 0.6265], ["O", 0.0628, 0.2426, 0.8341], ["O", 0.0776, 0.2196, 0.9383], ["Al", 0.1304, 0.0772, 0.9375], ["O", 0.5935, 0.091, 0.973], ["O", 0.4824, 0.7401, 0.9139], ["O", 0.117, 0.5477, 0.7491], ["O", 0.0282, 0.0123, 0.9049], ["O", 0.7197, 0.9255, 0.7849], ["O", 0.582, 0.3654, 0.682], ["O", 0.8145, 0.7675, 0.6026], ["O", 0.401, 0.9277, 0.492], ["O", 0.1043, 0.4193, 0.6185], ["O", 0.6736, 0.2709, 0.8726], ["O", 0.2644, 0.3939, 0.687], ["Hf", 0.9363, 0.4023, 0.6411], ["Hf", 0.8392, 0.4625, 0.7651], ["O", 0.6123, 0.2992, 0.9466], ["O", 0.9905, 0.9585, 0.6013], ["Hf", 0.0871, 0.3162, 0.8882], ["O", 0.0981, 0.4573, 0.5236], ["O", 0.8786, 0.1303, 0.7566], ["O", 0.7867, 0.4542, 0.8297], ["O", 0.3516, 0.636, 0.6397], ["O", 0.1398, 0.8281, 0.8178], ["Hf", 0.3716, 0.8677, 0.9125], ["Al", 0.8576, 0.7274, 0.7331], ["O", 0.6446, 0.6522, 0.9617], ["Hf", 0.4964, 0.7267, 0.6453], ["O", 0.788, 0.1863, 0.5474], ["O", 0.1191, 0.1782, 0.7631], ["O", 0.9578, 0.548, 0.8084], ["O", 0.8019, 0.5022, 0.9268], ["O", 0.5977, 0.8862, 0.6505], ["O", 0.3676, 0.9229, 0.8423], ["O", 0.0972, 0.0107, 0.6998], ["O", 0.0158, 0.7939, 0.9392], ["O", 0.7962, 0.66, 0.868], ["Hf", 0.2411, 0.7499, 0.6002], ["O", 0.7828, 0.4754, 0.6486], ["Hf", 0.1068, 0.3235, 0.5613], ["Hf", 0.9072, 0.5259, 0.8702], ["Al", 0.1232, 0.079, 0.5482], ["O", 0.2082, 0.5861, 0.5853], ["O", 0.3929, 0.3804, 0.9699], ["Al", 0.1928, 0.0819, 0.7289], ["O", 0.0646, 0.7414, 0.5676], ["O", 0.2265, 0.3572, 0.7894], ["O", 0.3798, 0.8714, 0.9756], ["Hf", 0.4542, 0.3823, 0.909], ["Hf", 0.5541, 0.6182, 0.7727], ["O", 0.5306, 0.9887, 0.7213], ["O", 0.553, 0.0668, 0.8007], ["O", 0.7204, 0.7039, 0.7716], ["O", 0.9735, 0.3514, 0.7704], ["Hf", 0.7321, 0.1042, 0.7963], ["O", 0.3096, 0.166, 0.7117], ["Hf", 0.6113, 0.1351, 0.9101], ["O", 0.1626, 0.2039, 0.5168], ["O", 0.2716, 0.3493, 0.5795], ["O", 0.2657, 0.0248, 0.9203], ["O", 0.7103, 0.5158, 0.5692], ["Hf", 0.3451, 0.107, 0.87], ["O", 0.8833, 0.8336, 0.4928], ["O", 0.8658, 0.3275, 0.9805], ["Hf", 0.0382, 0.5734, 0.5726], ["O", 0.2473, 0.2566, 0.8728], ["O", 0.915, 0.3459, 0.8859], ["Hf", 0.1945, 0.6071, 0.897], ["Hf", 0.0583, 0.8417, 0.883], ["Hf", 0.3828, 0.9424, 0.5563], ["O", 0.4954, 0.2533, 0.7379], ["O", 0.2867, 0.7982, 0.5396], ["Hf", 0.6183, 0.8419, 0.7335], ["Al", 0.9772, 0.2068, 0.79], ["Hf", 0.6748, 0.8805, 0.5923], ["O", 0.0379, 0.9779, 0.5223], ["O", 0.9126, 0.5879, 0.5276], ["Hf", 0.597, 0.0649, 0.6675], ["O", 0.8979, 0.8896, 0.8586], ["O", 0.2471, 0.0261, 0.5688], ["Al", 0.6434, 0.3147, 0.7319], ["Al", 0.2019, 0.2093, 0.8133], ["O", 0.6521, 0.8066, 0.861], ["O", 0.4487, 0.1751, 0.5494], ["O", 0.802, 0.9604, 0.5619], ["O", 0.8765, 0.1433, 0.8313], ["Hf", 0.0793, 0.662, 0.7977], ["O", 0.1809, 0.6031, 0.9633], ["O", 0.9428, 0.7724, 0.688], ["Hf", 0.7842, 0.3276, 0.9268], ["O", 0.5788, 0.5886, 0.8329], ["O", 0.4734, 0.1602, 0.65], ["O", 0.3898, 0.3626, 0.495], ["Hf", 0.8109, 0.6541, 0.6525], ["O", 0.599, 0.3105, 0.5819], ["Hf", 0.328, 0.4689, 0.8182], ["Hf", 0.5516, 0.9203, 0.8337], ["Hf", 0.4331, 0.3409, 0.5571], ["O", 0.8424, 0.3903, 0.4943], ["Hf", 0.795, 0.7854, 0.823], ["Hf", 0.4159, 0.2918, 0.6826], ["Hf", 0.6169, 0.1437, 0.5581], ["Al", 0.6072, 0.6114, 0.5485], ["O", 0.699, 0.0364, 0.8601], ["O", 0.4951, 0.9982, 0.8934], ["O", 0.5175, 0.7183, 0.7104], ["O", 0.193, 0.0598, 0.8371], ["O", 0.6269, 0.1289, 0.4934], ["O", 0.9334, 0.7606, 0.7803], ["Hf", 0.8737, 0.102, 0.5975], ["O", 0.4546, 0.2095, 0.9021], ["Hf", 0.6295, 0.6467, 0.894]]}, "structure_after_r2scan": {"lattice_angstrom": [[11.81, 0.0, 0.0], [0.0, 11.81, 0.0], [0.0, 0.0, 31.592]], "sites_fractional": [["In", 0.9673, 0.9663, 0.4591], ["In", 0.2557, 0.2608, 0.4678], ["In", 0.9701, 0.4843, 0.4671], ["In", 0.2807, 0.7915, 0.4739], ["In", 0.5099, 0.0175, 0.4591], ["In", 0.752, 0.2363, 0.479], ["In", 0.4923, 0.5041, 0.4737], ["In", 0.7502, 0.7256, 0.4688], ["P", 0.1192, 0.3764, 0.4218], ["P", 0.368, 0.1324, 0.4181], ["P", 0.1285, 0.8689, 0.4219], ["P", 0.3707, 0.6343, 0.4269], ["P", 0.6227, 0.3723, 0.4275], ["P", 0.8685, 0.1266, 0.4227], ["P", 0.6307, 0.8702, 0.4224], ["P", 0.8729, 0.6193, 0.4172], ["In", 1.0, 0.2488, 0.3746], ["In", 0.2477, 0.9995, 0.3738], ["In", 0.0011, 0.7471, 0.3735], ["In", 0.2487, 0.5031, 0.3766], ["In", 0.503, 0.2573, 0.3756], ["In", 0.7471, 0.9987, 0.3742], ["In", 0.4999, 0.7499, 0.3758], ["In", 0.7407, 0.4905, 0.3753], ["P", 0.125, 0.125, 0.3271], ["P", 0.375, 0.375, 0.3271], ["P", 0.125, 0.625, 0.3271], ["P", 0.375, 0.875, 0.3271], ["P", 0.625, 0.125, 0.3271], ["P", 0.875, 0.375, 0.3271], ["P", 0.625, 0.625, 0.3271], ["P", 0.875, 0.875, 0.3271], ["In", 0.0, 0.0, 0.2804], ["In", 0.25, 0.25, 0.2804], ["In", 0.0, 0.5, 0.2804], ["In", 0.25, 0.75, 0.2804], ["In", 0.5, 0.0, 0.2804], ["In", 0.75, 0.25, 0.2804], ["In", 0.5, 0.5, 0.2804], ["In", 0.75, 0.75, 0.2804], ["P", 0.125, 0.375, 0.2336], ["P", 0.375, 0.125, 0.2336], ["P", 0.125, 0.875, 0.2336], ["P", 0.375, 0.625, 0.2336], ["P", 0.625, 0.375, 0.2336], ["P", 0.875, 0.125, 0.2336], ["P", 0.625, 0.875, 0.2336], ["P", 0.875, 0.625, 0.2336], ["In", 0.0, 0.25, 0.1869], ["In", 0.25, 0.0, 0.1869], ["In", 0.0, 0.75, 0.1869], ["In", 0.25, 0.5, 0.1869], ["In", 0.5, 0.25, 0.1869], ["In", 0.75, 0.0, 0.1869], ["In", 0.5, 0.75, 0.1869], ["In", 0.75, 0.5, 0.1869], ["P", 0.125, 0.125, 0.1402], ["P", 0.375, 0.375, 0.1402], ["P", 0.125, 0.625, 0.1402], ["P", 0.375, 0.875, 0.1402], ["P", 0.625, 0.125, 0.1402], ["P", 0.875, 0.375, 0.1402], ["P", 0.625, 0.625, 0.1402], ["P", 0.875, 0.875, 0.1402], ["In", 0.0046, 0.9899, 0.0922], ["In", 0.247, 0.251, 0.0931], ["In", 0.9989, 0.4985, 0.0912], ["In", 0.2593, 0.7396, 0.095], ["In", 0.5039, 0.998, 0.0928], ["In", 0.7493, 0.2551, 0.0921], ["In", 0.5054, 0.4966, 0.0932], ["In", 0.7545, 0.7514, 0.0914], ["P", 0.1206, 0.3691, 0.0428], ["P", 0.3804, 0.1317, 0.0479], ["P", 0.1327, 0.8547, 0.0487], ["P", 0.3829, 0.6215, 0.0452], ["P", 0.6366, 0.3922, 0.0429], ["P", 0.8695, 0.1148, 0.0486], ["P", 0.63, 0.8771, 0.0424], ["P", 0.8861, 0.6329, 0.0406], ["In", 0.9914, 0.2322, 0.0003], ["In", 0.2628, 0.987, 0.0095], ["In", 0.0488, 0.7185, 0.994], ["In", 0.2629, 0.4876, 0.0008], ["In", 0.5029, 0.2609, 0.0017], ["In", 0.7212, 0.04, 0.998], ["In", 0.4981, 0.7549, 0.9975], ["In", 0.7317, 0.5548, 0.9926], ["O", 0.5137, 0.8002, 0.7836], ["O", 0.6235, 0.461, 0.7649], ["O", 0.5484, 0.5901, 0.6297], ["O", 0.2586, 0.9975, 0.7592], ["O", 0.8604, 0.5834, 0.718], ["Al", 0.8077, 0.4739, 0.5394], ["O", 0.6668, 0.0849, 0.6136], ["O", 0.1122, 0.0672, 0.9915], ["O", 0.3656, 0.8469, 0.6099], ["O", 0.6737, 0.1656, 0.7068], ["O", 0.0065, 0.1844, 0.5777], ["O", 0.8258, 0.2695, 0.6342], ["O", 0.7715, 0.3533, 0.7211], ["Hf", 0.9956, 0.9247, 0.6616], ["O", 0.6583, 0.2586, 0.7871], ["O", 0.9119, 0.4195, 0.5752], ["Hf", 0.4053, 0.1096, 0.7569], ["O", 0.2104, 0.7828, 0.8994], ["O", 0.1264, 0.8369, 0.6418], ["O", 0.0189, 0.6773, 0.8661], ["O", 0.6195, 0.6387, 0.498], ["O", 0.4709, 0.5162, 0.5426], ["Hf", 0.6181, 0.3861, 0.8298], ["O", 0.7601, 0.0773, 0.9322], ["Hf", 0.2476, 0.4794, 0.6283], ["O", 0.3913, 0.5424, 0.7718], ["O", 0.7235, 0.7653, 0.7], ["O", 0.3354, 0.175, 0.8085], ["O", 0.9877, 0.3291, 0.6904], ["Hf", 0.8483, 0.0386, 0.8802], ["O", 0.4479, 0.3776, 0.8417], ["O", 0.2042, 0.5988, 0.8307], ["O", 0.5314, 0.9819, 0.5621], ["O", 0.5676, 0.7492, 0.5786], ["O", 0.9515, 0.5958, 0.629], ["Hf", 0.9182, 0.8682, 0.5539], ["Al", 0.2188, 0.9427, 0.8095], ["O", 0.4039, 0.4033, 0.6263], ["O", 0.8606, 0.0617, 0.6613], ["O", 0.3181, 0.5007, 0.8914], ["O", 0.5892, 0.4762, 0.8979], ["O", 0.0648, 0.4855, 0.8941], ["Hf", 0.1055, 0.3923, 0.7376], ["Hf", 0.8493, 0.2064, 0.6968], ["Hf", 0.6096, 0.4378, 0.626], ["O", 0.0416, 0.2492, 0.8339], ["O", 0.0631, 0.2197, 0.9381], ["Al", 0.111, 0.0765, 0.9369], ["O", 0.5676, 0.0972, 0.974], ["O", 0.4604, 0.7445, 0.902], ["O", 0.1018, 0.5531, 0.7499], ["O", 0.0084, 0.0127, 0.9041], ["O", 0.7056, 0.9191, 0.7795], ["O", 0.562, 0.3699, 0.6821], ["O", 0.7989, 0.7812, 0.6033], ["O", 0.3856, 0.929, 0.4921], ["O", 0.0817, 0.4188, 0.6189], ["O", 0.6666, 0.264, 0.874], ["O", 0.2397, 0.4009, 0.6878], ["Hf", 0.914, 0.4176, 0.6414], ["Hf", 0.8182, 0.475, 0.7649], ["O", 0.5922, 0.2992, 0.9457], ["O", 0.9689, 0.9761, 0.6003], ["Hf", 0.065, 0.3183, 0.8886], ["O", 0.074, 0.4691, 0.5216], ["O", 0.8617, 0.1367, 0.7551], ["O", 0.769, 0.4578, 0.8306], ["O", 0.3161, 0.6447, 0.6405], ["O", 0.1241, 0.8314, 0.8182], ["Hf", 0.3552, 0.8685, 0.9105], ["Al", 0.8429, 0.727, 0.7345], ["O", 0.6148, 0.661, 0.9596], ["Hf", 0.465, 0.7277, 0.6433], ["O", 0.7635, 0.1981, 0.547], ["O", 0.0997, 0.1883, 0.7631], ["O", 0.9395, 0.5549, 0.8088], ["O", 0.7991, 0.5144, 0.9325], ["O", 0.5838, 0.8933, 0.6532], ["O", 0.3491, 0.928, 0.8402], ["O", 0.0736, 0.0297, 0.6975], ["O", 0.0017, 0.7961, 0.9401], ["O", 0.7774, 0.6609, 0.8686], ["Hf", 0.2136, 0.7568, 0.5999], ["O", 0.7603, 0.5039, 0.6477], ["Hf", 0.0829, 0.335, 0.5601], ["Hf", 0.8935, 0.5323, 0.8701], ["Al", 0.1003, 0.0905, 0.5481], ["O", 0.1801, 0.5927, 0.5847], ["O", 0.3825, 0.3849, 0.9697], ["Al", 0.1715, 0.0923, 0.7283], ["O", 0.0412, 0.7537, 0.5658], ["O", 0.2105, 0.3632, 0.7903], ["O", 0.3709, 0.8695, 0.9736], ["Hf", 0.4473, 0.3839, 0.9095], ["Hf", 0.5389, 0.6191, 0.7723], ["O", 0.5035, 0.9952, 0.7187], ["O", 0.5351, 0.0618, 0.7968], ["O", 0.7211, 0.675, 0.7744], ["O", 0.9507, 0.3586, 0.7705], ["Hf", 0.7166, 0.0994, 0.7935], ["O", 0.2889, 0.1743, 0.7115], ["Hf", 0.5915, 0.1318, 0.9106], ["O", 0.1417, 0.2133, 0.5164], ["O", 0.2464, 0.3629, 0.5761], ["O", 0.2469, 0.0264, 0.9197], ["O", 0.6889, 0.5136, 0.568], ["Hf", 0.3251, 0.1115, 0.8697], ["O", 0.8688, 0.8423, 0.4922], ["O", 0.84, 0.2948, 0.9731], ["Hf", 0.0131, 0.5865, 0.5689], ["O", 0.2269, 0.2602, 0.8722], ["O", 0.8945, 0.3544, 0.8867], ["Hf", 0.1843, 0.6074, 0.8968], ["Hf", 0.0436, 0.8421, 0.8836], ["Hf", 0.3595, 0.9487, 0.5559], ["O", 0.4755, 0.2582, 0.7381], ["O", 0.2661, 0.8026, 0.5395], ["Hf", 0.5934, 0.8496, 0.728], ["Al", 0.956, 0.2131, 0.7903], ["Hf", 0.6533, 0.8912, 0.5934], ["O", 0.0157, 0.9911, 0.5212], ["O", 0.8833, 0.6004, 0.5251], ["Hf", 0.5759, 0.0763, 0.6675], ["O", 0.8819, 0.8837, 0.858], ["O", 0.2233, 0.0323, 0.5678], ["Al", 0.6237, 0.3168, 0.7318], ["Al", 0.182, 0.2162, 0.8138], ["O", 0.6388, 0.8101, 0.8581], ["O", 0.4242, 0.1814, 0.5468], ["O", 0.7777, 0.9713, 0.5613], ["O", 0.8596, 0.1373, 0.8304], ["Hf", 0.0646, 0.6657, 0.7979], ["O", 0.1698, 0.6043, 0.9631], ["O", 0.9235, 0.7853, 0.6879], ["Hf", 0.7567, 0.3506, 0.9256], ["O", 0.5521, 0.5931, 0.8329], ["O", 0.4514, 0.1677, 0.6498], ["O", 0.3761, 0.3675, 0.4936], ["Hf", 0.8151, 0.6735, 0.6526], ["O", 0.5735, 0.3146, 0.5811], ["Hf", 0.3163, 0.4713, 0.819], ["Hf", 0.5327, 0.9211, 0.8321], ["Hf", 0.4094, 0.3479, 0.5569], ["O", 0.8304, 0.3928, 0.4932], ["Hf", 0.7793, 0.781, 0.8214], ["Hf", 0.3933, 0.2999, 0.6827], ["Hf", 0.5916, 0.1502, 0.5568], ["Al", 0.5841, 0.6139, 0.5524], ["O", 0.6785, 0.0349, 0.8555], ["O", 0.477, 0.0009, 0.8921], ["O", 0.499, 0.7184, 0.7071], ["O", 0.1731, 0.0653, 0.8365], ["O", 0.6098, 0.1298, 0.4928], ["O", 0.9221, 0.7673, 0.7795], ["Hf", 0.8487, 0.1172, 0.5969], ["O", 0.437, 0.2123, 0.9012], ["Hf", 0.6066, 0.6528, 0.8907]]}, "definitions": "The barrier for holes is the channel's valence edge less the insulator's, and that for electrons is the insulator's conduction edge less the channel's. By our own rule, the glass's valence edge passes over one filled level for every 20 anions, which in oxides usually puts it 0.2 to 0.7 eV under the highest, and with nitrogen can put it further. Its conduction edge passes over up to as many empty levels that are spread over fewer than ten atoms.", "run_times": ["r²SCAN and HSE06 on the channel's crystal in our DFT code (8 atoms): 28 s on 16 vCPUs (AMD EPYC).", "melt, quench and vibrations of the glass with PET-MAD, 6 runs (116 atoms): 1,861 to 2,797 s each on 4 vCPUs (AMD EPYC).", "r²SCAN relaxation of the glass in our DFT code, 6 runs (116 atoms): 190 to 754 s each on 16 vCPUs (AMD EPYC, Intel Xeon).", "levels of the glass in our DFT code, once with HSE06 and twice with dielectric-dependent PBE0, 6 runs (116 atoms): 586 to 992 s each on 16 vCPUs (AMD EPYC, Intel Xeon).", "melt and quench of the insulator on the channel with PET-MAD, 10 runs (245 atoms): 903 to 2,531 s each on 16 vCPUs (AMD EPYC, Intel Xeon).", "r²SCAN relaxation of the stack in our DFT code, 10 runs (245 atoms): 271 to 1,148 s each on 16 vCPUs (AMD EPYC, Intel Xeon)."]}